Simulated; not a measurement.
{"formula": "BaZrS3", "space_group": "C2/m", "property": "relaxed structure and formation energy", "method": {"name": "r²SCAN+rVV10", "program": "dft"}, "notes": ["A learned potential took the relaxation's first steps, and DFT finished it. No distortion of lower symmetry was looked for, except any that an order of spins or orbitals brings, so the crystal may be unstable against one.", "The hull is built from a list of measured and predicted phases of these elements, in the same method. Most of those were relaxed by a learned potential and then loosely by DFT, which in a few left the potential's cell as it was.", "In our tests the cohesive energies of 22 transition metals missed by 0.4 eV per atom on average, and a compound carries its elements' errors in proportion.", "A label such as Zr1 counts that element's sites, in the structure's order.", "The formation energy is relative to bcc Ba, ω-Zr (lower in r²SCAN+rVV10 than its usual form) and orthorhombic S₈."], "caution": "Some of these results are doubtful; see the notes after them.", "values": {"formation_energy_eV_per_atom": -2.098, "energy_above_hull_meV_per_atom": 65, "cohesive_energy_eV_per_atom": 5.59, "band_gap_eV": 0.44, "gap_is_direct": false, "least_direct_gap_eV": 0.45, "density_g_per_cm3": 4.22, "volume_Å3_per_atom": 25.58, "magnetic_order": "none", "dimensions_of_bonding": 3, "is_polar": false, "nearest_neighbours_Å": {"Zr–S": 2.55, "Ba–S": 3.18}, "neighbours": {"Ba": "9 S at 3.18 to 3.47 Å [2 more S at 4.13 Å]", "Zr1": "6 S (2 at 2.55 and 4 at 2.57 Å) and 2 Zr at 3.17 Å [ZrS₆ octahedron, angles 85 to 95°]", "Zr2": "6 S (4 at 2.55 and 2 at 2.57 Å) and 2 Zr at 3.17 Å [ZrS₆ octahedron, angles 86 to 94°]", "S1": "2 Zr at 2.55 and 2.57 Å (77° apart) and 3 Ba (1 at 3.18 and 2 at 3.47 Å)", "S2": "2 Zr at 2.55 and 2.57 Å (77° apart) and 3 Ba (1 at 3.32, 1 at 3.44 and 1 at 3.45 Å)"}, "lowest_mixture_of_other_formulas": [{"formula": "Ba3Zr2S7", "space_group": "P4_2/mnm", "share_of_atoms": 0.8, "formation_energy_eV_per_atom": -2.214, "structure_is_from": "the Materials Project"}, {"formula": "ZrS2", "space_group": "P-3m1", "share_of_atoms": 0.2, "formation_energy_eV_per_atom": -1.796, "structure_is_from": "the Materials Project"}], "energy_above_that_mixture_meV_per_atom": 32}, "measured": ["Measured on BaZrS3 (perovskite, Pnma): band gap 1.73 eV (direct, UV-Vis and photoluminescence).", "Measured on BaZrS3 (distorted perovskite, Pnma): band gap 1.83 eV (powder, diffuse reflectance and transmittance).", "Measured on BaZrS3 (Pnma): band gap 1.92 eV (single crystal, 295 K, band-to-band photoluminescence)."], "structure": {"cell": {"a": 11.947, "b": 6.866, "c": 6.343, "beta": 100.54}, "sites": [["Ba", "4i", 0.3347, 0, 0.2664], ["Zr", "2a", 0, 0, 0], ["Zr", "2c", 0, 0, 0.5], ["S", "4i", 0.1711, 0, 0.8108], ["S", "8j", 0.0863, 0.2527, 0.2817]], "relaxed_in": "r²SCAN+rVV10", "before_relaxation": {"source": "a calculated one from the Alexandria database", "space_group": "C2/m", "cell": {"a": 12.154, "b": 6.945, "c": 6.405, "beta": 101.15}, "sites": [["Ba", "4i", 0.3328, 0, 0.2702], ["Zr", "2a", 0, 0, 0], ["Zr", "2c", 0, 0, 0.5], ["S", "4i", 0.1699, 0, 0.8138], ["S", "8j", 0.0852, 0.2517, 0.2831]]}}, "notes_on_the_results": {"notes": ["With a gap as narrow as this crystal's, r²SCAN+rVV10 can put the wrong valley lowest, as it does in Ge.", "Through its 9 S, Ba shares faces with 1 Ba and 3 Zr, edges with 4 Ba and 3 Zr, and corners with 6 Ba and 3 Zr. Through its 6 S, Zr1 shares faces with 2 Ba and 2 Zr, edges with 4 Ba, and corners with 4 Ba. Through its 6 S, Zr2 shares faces with 4 Ba and 2 Zr, edges with 2 Ba, and corners with 2 Ba.", "The crystal lies 65 meV per atom above another structure of this formula, one from the Materials Project in space group Pnma. That structure has a formation energy of −2.162 eV per atom and 24.9 Å³ per atom, and is listed with 20 atoms in its primitive cell. On its own mesh of k-points, that structure's gap is 1.3 eV in r²SCAN+rVV10. The Materials Project or the COD lists a sample in that space group.", "No moments survive from a start with parallel spins.", "The band gap is indirect, from a point near k = (0, 0, 0.19) to Γ. At their nearest, the two edges' k-points lie 0.19 Å⁻¹ apart. The least direct gap lies at Γ. Here k is in the reciprocal axes of the conventional cell.", "In r²SCAN+rVV10, a gap as narrow as this crystal's is often half the real one, or less."], "on_the_method": {"known_error": "On compounds with a large volume per atom in our tests, it missed measured formation enthalpies by 0.06 eV per atom and volumes by 1.7% on average. Its competing phases and elements may have used any of our builds. Put on one zero, their energies agreed within 0.13 meV per atom in nine of ten, but about one magnetic run in fifty ended in another state."}}, "run_times": {"relaxation_and_ground_state": ["The learned potential PET-MAD, first guess at the structure, which DFT may not use (10 atoms): 13 s on 4 vCPUs (Intel Xeon).", "r²SCAN+rVV10 single point (10 atoms, 48 k-points, spin-polarised): 15 s on 4 vCPUs (AMD EPYC).", "r²SCAN+rVV10 single point, 2 runs (10 atoms): 6 s (160 k-points) and 8 s (192 k-points) on 16 vCPUs (AMD EPYC).", "r²SCAN+rVV10 relaxation (10 atoms, 72 k-points, 5 steps): 9 s on 16 vCPUs (Intel Xeon).", "r²SCAN+rVV10 single point with band energies (10 atoms, 96 k-points, bands at 150 k-points): 8 s on 16 vCPUs (AMD EPYC).", "r²SCAN+rVV10 single point with band energies (10 atoms, 96 k-points, bands at 16 k-points): 13 s on 4 vCPUs (AMD EPYC).", "Together these used 11 vCPU-minutes."]}}